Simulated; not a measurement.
{"title": "A matched pair for the selective deposition of Mo: Mo(CO)₆, with no inhibitor, on hydroxylated Si and on SiO₂", "precursor": "Mo(CO)₆ [hexacarbonylmolybdenum]", "co-reactant": "H₂ [hydrogen]", "series": ["Selective deposition: Mo(CO)₆ [hexacarbonylmolybdenum], with no inhibitor, on two surfaces. The first is each member in turn, and the second is amorphous SiO₂ with 4.1 OH per nm²", "Selective deposition: each precursor, with no inhibitor, on two surfaces. The first is Si(100)-(2×1), with one OH and one H on each dimer, and every OH on the same side of the row, and the second is amorphous SiO₂ with 4.1 OH per nm²"], "method": "Plane-wave PAW DFT, on periodic slabs. Learned potentials quenched any glass and proposed the poses and paths, and r²SCAN+rVV10 refined the lowest, so it gives the structures, bond lengths and charges. The other functionals' energies are single points on those structures, with hybrids only where the slab has a gap. A lower pose or path may exist, and only a few sorts of first reaction were searched.", "known_errors": "Such calculations failed our test of whether they predict a measured selectivity. A kinetic rule, which we fixed beforehand, turned their energies into a call of growth on one surface, on the other, or with no selectivity. It was right for 22 of 50 published cases (44%), where always saying “no selectivity” is right for 25. Of the 25 selective cases it got 6 and had 3 backwards, and it called 9 of the other 25 selective. Where all the functionals agreed it was right for 19 of 38. On 24 further cases it got 11, as does that same guess. This tests the slabs, the energies and that rule together, and says nothing of any one energy's accuracy. The simpler comparisons of rates that are given here weren't tested themselves, and neither they nor the methods' agreement should be read as a forecast of whether or where a film grows. Each surface is one small, ideal patch, which is taken to stay as it is. A rate is that of the most reactive site that was found, however scarce, so a face with few such sites can seem as reactive as one with many. Steps, grain boundaries, dirt, later reactions, the precursor's decomposition in the gas and the growth of nuclei are left out, so a ratio of first steps' rates isn't a film's selectivity. This method's transition states missed our check against measurements: r²SCAN+rVV10 put 18 of 19, mostly of small molecules on silicon and metals, lower against the gas than experiments do, and was off by 0.38 eV on average (76% of their mean size, or 3.7 decades in a rate at 250 °C), and rev-vdW-DF2 by 0.30 eV (59%). A second check judged r²SCAN+rVV10's mean errors by pass marks that we fixed beforehand. Its measurements are mostly of small molecules, and its desorptions mostly of weakly bound ones, near 200 K. The 55 free-energy barriers to desorption from metals were 22% off, mostly too high, which passes, but is no better than guessing one value for all (rev-vdW-DF2 was 30% off, mostly too low, and misses). Without Au and Ag r²SCAN+rVV10's error is 32%, which would miss. The 31 on bare oxides and graphite were 18% off, which passes (rev-vdW-DF2 was 29% off, and misses). The 20 prefactors of desorption were 1.5 decades off, mostly too high, which only just passes, but is no better than guessing one value for all. The 16 free-energy barriers to a first reaction on metals were 26% off, mostly too low, which misses (rev-vdW-DF2 was 26% off, mostly too low, and misses). The 14 free-energy barriers to a layer's decomposition on metals were 51% off, mostly too high, which misses, and is no better than guessing one value for all (rev-vdW-DF2 was 50% off, and misses). The worst was four times too high, in a perfect layer that left its fragments no free site, and 3 more layers gave no value. The 10 chances that a precursor reacts at a collision were 4.2 decades off, too high in 8, which misses, and is no better than guessing one value for all (rev-vdW-DF2 was 4.0 decades off, too high in 8, and misses). About half of those references are our estimates from the dose that saturates a face, whereas the calculation is for its best site. The 12 chances that H₂ or CH₄ reacts at a collision with a metal were 1.6 decades off, too high in 12, which passes (rev-vdW-DF2 was 1.0 decades off, too high in 10, and passes). The 43 full layers' densities were 27% off, which misses. On metals the outcome was right for 42 of 43 molecules that react on heating, and 18 of 27 that leave whole, which misses. Another 5 of its slowest cases hadn't ended. No rate was checked for a precursor of Mo, Ru or Hf, on a native oxide, or for any precursor on a layer. The SiO₂ slab isn't in its lowest form. The values here count from the slab as it was prepared, unless they say otherwise.", "definitions": "Energies are electronic ones, in eV, with no zero-point term. A binding energy, a top and a reaction energy count from the surface and the molecule apart, and are negative where they lie lower. A reaction's top is its highest saddle, or what stands in for one, and its products may lie higher still. Its barrier is that top above the whole molecule's bound state, as it's given. No barrier was searched between that state and the gas or a path's start, so the desorption barrier is taken as the binding's size. A reaction's values are those of the site where its path was followed, and its product may lie lower at another. A table of the fastest reaction's rates takes each method's own fastest at each temperature. A star marks what is bound to the surface, and ·H a molecule or ligand that has taken up a hydrogen.", "rates": {"about": "Rates are by transition-state theory, from each named method's energies on r²SCAN+rVV10's structures, with a value for each temperature. The spread is the range of the methods' logarithms. rev-vdW-DF2 and optB88-vdW are close kin, so their agreement shows little. Gases are ideal, with their translation, rigid rotation, symmetry number and spin. Calculated vibrations are r²SCAN+rVV10's harmonic ones, of the whole molecule and of the surface's light atoms that it engages. A small imaginary one counts as real, and any under 50 cm⁻¹ is raised to that. Every site is taken to cover 0.2 nm², to match the calculated one, to ignore its neighbours and to trap each molecule that strikes it while it's empty. Desorption follows from that by detailed balance. “At once” marks a constant over kT/h, about 10¹³ s⁻¹, where this theory fails and no spread is given. A reaction's rate is how fast an unreacted site is converted for good, if that were its only reaction. A product can fall back until its by-product leaves, or until a further step uses it up, which is assumed to take a second. Only the time that a site spends unreacted is counted, so a rate can exceed that step's. The rate includes the wait for a molecule, so it can't exceed the collisions, and methods that all reach that limit may still differ on the barrier. Tunnelling, other conformers and a weakly bound molecule's free gliding are left out, so the spread isn't the whole error. These are single steps on an ideal face, and not rates of growth.", "celsius": [150, 250, 350], "pressures_Pa": {"precursor": 10, "co-reactant": 100}}, "surfaces": {"hydroxylated Si": {"is": "Si(100)-(2×1), with one OH and one H on each dimer, and every OH on the same side of the row", "slab's_band_edges_from_the_vacuum_eV": {"r²SCAN+rVV10": {"highest_filled": -4.92, "lowest_empty": -3.38}, "HSE06-D3(BJ)": {"highest_filled": -5.22, "lowest_empty": -3.23}}}, "SiO₂": {"is": "amorphous SiO₂ with 4.1 OH per nm²", "note": "This is one patch of 1.5 nm² of one glass, whose sites differ from each other and from other patches'. It has strained small rings, and hollows about 5 Å deep.", "slab's_band_edges_from_the_vacuum_eV": {"r²SCAN+rVV10": {"highest_filled": -8.15, "lowest_empty": -1.93}, "HSE06-D3(BJ)": {"highest_filled": -9.09, "lowest_empty": -1.75}}}}, "precursor_on_the_clean_surfaces": {"hydroxylated Si": {"cell": "1.18 nm², 84 atoms before the gas, 2×2 k-points and 540 eV", "whole_molecule": {"held_by": "no bond or hydrogen bond, going by distances", "shortest_distances_Å": {"its O to the face's Si": 3.04}, "binding_energy_eV": {"r²SCAN+rVV10": -0.49, "rev-vdW-DF2": -0.41, "optB88-vdW": -0.61, "HSE06-D3(BJ)": -0.57, "ωB97M-V": -0.58, "spread": "0.20 eV (41%)"}, "vibrations": "calculated", "desorption": {"log10_rate_constant_per_second": {"r²SCAN+rVV10": [12.4, "at once", "at once"], "rev-vdW-DF2": ["at once", "at once", "at once"], "optB88-vdW": [11.0, 12.2, 12.9], "HSE06-D3(BJ)": [11.4, 12.5, "at once"], "ωB97M-V": [11.3, 12.4, "at once"]}}}, "fastest_reaction_by_r²SCAN+rVV10_at_250_C": {"equation": "Mo(CO)₆ → Mo(CO)₅* + CO", "sort": "loss of its CO to the gas", "lengths_at_its_top_Å": {"Mo–C, parting": 2.75, "Mo–O, forming": 2.75}, "barrier_eV": {"r²SCAN+rVV10": 1.32, "rev-vdW-DF2": 1.29, "optB88-vdW": 1.29, "HSE06-D3(BJ)": 1.36, "ωB97M-V": 1.42, "spread": "0.13 eV (10%)"}, "top_eV": {"r²SCAN+rVV10": 0.83, "rev-vdW-DF2": 0.89, "optB88-vdW": 0.68, "HSE06-D3(BJ)": 0.79, "ωB97M-V": 0.84, "spread": "0.21 eV (25%)"}, "reaction_energy_with_the_by_product_in_the_gas_eV": {"r²SCAN+rVV10": 0.59, "rev-vdW-DF2": 0.63, "optB88-vdW": 0.45, "HSE06-D3(BJ)": 0.49, "ωB97M-V": 0.44, "spread": "0.19 eV (32%)"}, "desorption_barrier_of_the_by_product_eV": {"r²SCAN+rVV10": 0.18, "rev-vdW-DF2": 0.13, "optB88-vdW": 0.19, "HSE06-D3(BJ)": 0.19, "ωB97M-V": 0.14, "spread": "0.06 eV (33%)"}, "vibrations": "calculated", "log10_prefactor_per_second_at_250_C": 12.8}, "log10_rate_of_the_fastest_reaction_per_site_per_second": {"r²SCAN+rVV10": [-10.9, -8.9, -7.5], "rev-vdW-DF2": [-11.6, -9.4, -7.9], "optB88-vdW": [-9.1, -7.4, -6.3], "HSE06-D3(BJ)": [-10.4, -8.5, -7.1], "ωB97M-V": [-11.0, -9.0, -7.6], "spread": [2.5, 2.0, 1.6]}}, "SiO₂": {"cell": "1.45 nm², 101 atoms before the gas, 1×1 k-points and 540 eV", "whole_molecule": {"held_by": "2 hydrogen bonds between its O and the face's H", "shortest_distances_Å": {"its O to the face's H": 1.9}, "bader_charge_of_the_bound_molecule_e": 0.0, "binding_energy_eV": {"r²SCAN+rVV10": -0.76, "rev-vdW-DF2": -0.64, "optB88-vdW": -0.95, "HSE06-D3(BJ)": -0.89, "ωB97M-V": -0.78, "spread": "0.31 eV (41%)"}, "vibrations": "calculated", "desorption": {"log10_prefactor_per_second_at_250_C": 17.6, "log10_rate_constant_per_second": {"r²SCAN+rVV10": [9.9, 11.4, 12.3], "rev-vdW-DF2": [11.3, 12.5, "at once"], "optB88-vdW": [7.5, 9.5, 10.8], "HSE06-D3(BJ)": [8.3, 10.1, 11.3], "ωB97M-V": [9.6, 11.1, 12.2], "spread": [3.8, 3.0, null]}}}, "fastest_reaction_by_r²SCAN+rVV10_at_250_C": {"equation": "Mo(CO)₆ → Mo(CO)₅* + CO", "sort": "loss of its CO to the gas", "lengths_at_its_top_Å": {"Mo–C, parting": 3.02, "Mo–O, forming": 2.88}, "barrier_eV": {"r²SCAN+rVV10": 1.13, "rev-vdW-DF2": 1.16, "optB88-vdW": 1.09, "HSE06-D3(BJ)": 1.14, "ωB97M-V": 0.99, "spread": "0.17 eV (15%)"}, "top_eV": {"r²SCAN+rVV10": 0.37, "rev-vdW-DF2": 0.52, "optB88-vdW": 0.14, "HSE06-D3(BJ)": 0.25, "ωB97M-V": 0.22, "spread": "0.38 eV (103%)"}, "reaction_energy_with_the_by_product_in_the_gas_eV": {"r²SCAN+rVV10": 0.25, "rev-vdW-DF2": 0.41, "optB88-vdW": 0.06, "HSE06-D3(BJ)": 0.16, "ωB97M-V": 0.05, "spread": "0.36 eV (144%)"}, "desorption_barrier_of_the_by_product_eV": {"r²SCAN+rVV10": 0.11, "rev-vdW-DF2": 0.09, "optB88-vdW": 0.14, "HSE06-D3(BJ)": 0.12, "ωB97M-V": 0.11, "spread": "0.05 eV (45%)"}, "vibrations": "calculated", "log10_prefactor_per_second_at_250_C": 13.3}, "log10_rate_of_the_fastest_reaction_per_site_per_second": {"r²SCAN+rVV10": [-5.7, -4.7, -4.0], "rev-vdW-DF2": [-7.4, -6.1, -5.2], "optB88-vdW": [-2.9, -2.5, -2.1], "HSE06-D3(BJ)": [-4.2, -3.5, -3.0], "ωB97M-V": [-3.8, -3.2, -2.7], "spread": [4.5, 3.6, 3.1]}}}, "co_reactant_on_what_the_precursor_leaves_at_250_C": {"SiO₂": {"the_fragment": "It's the product of Mo(CO)₆ → Mo(CO)₅* + CO. The fragment is taken as given. By r²SCAN+rVV10 at 250 °C and 10 Pa it forms at 10^-4.7 s⁻¹ for each site. An atom that is called the face's may be the fragment's.", "cell": "1.45 nm², 112 atoms before the gas, 1×1 k-points and 540 eV", "doubts": ["Some of these results are doubtful; see the notes after them."], "whole_molecule": {"held_by": "no bond or hydrogen bond, going by distances", "shortest_distances_Å": {"its H to the face's Si": 3.43}, "bader_charge_of_the_bound_molecule_e": 0.0, "binding_energy_eV": {"r²SCAN+rVV10": -0.07, "rev-vdW-DF2": -0.12, "optB88-vdW": -0.1, "HSE06-D3(BJ)": -0.1, "ωB97M-V": -0.05, "spread": "0.07 eV"}, "vibrations": "calculated", "desorption": {"log10_prefactor_per_second_at_250_C": 11.3, "log10_rate_constant_per_second": {"r²SCAN+rVV10": [11.5, 11.5, 11.5], "rev-vdW-DF2": [10.9, 11.0, 11.0], "optB88-vdW": [11.2, 11.2, 11.2], "HSE06-D3(BJ)": [11.1, 11.2, 11.2], "ωB97M-V": [11.7, 11.7, 11.6], "spread": [0.8, 0.7, 0.6]}}}, "fastest_reaction_by_r²SCAN+rVV10_at_250_C": {"equation": "Mo(CO)₅* + H₂ → Mo(CO)₅(H₂), which leaves the face", "sort": "displacement of the whole fragment from the face", "lengths_at_its_top_Å": {"Mo–O, parting": 3.05, "Mo–H, forming": 2.65}, "barrier_eV": {"r²SCAN+rVV10": 0.42, "rev-vdW-DF2": 0.44, "optB88-vdW": 0.45, "HSE06-D3(BJ)": 0.39, "ωB97M-V": 0.41, "spread": "0.06 eV (14%)"}, "top_eV": {"r²SCAN+rVV10": 0.35, "rev-vdW-DF2": 0.31, "optB88-vdW": 0.36, "HSE06-D3(BJ)": 0.29, "ωB97M-V": 0.36, "spread": "0.07 eV (20%)"}, "reaction_energy_with_the_by_product_in_the_gas_eV": {"r²SCAN+rVV10": 0.83, "rev-vdW-DF2": 0.69, "optB88-vdW": 1.06, "HSE06-D3(BJ)": 0.88, "ωB97M-V": 0.79, "spread": "0.37 eV (45%)"}, "desorption_barrier_of_the_by_product_eV": {"r²SCAN+rVV10": 0.82, "rev-vdW-DF2": 0.72, "optB88-vdW": 0.97, "HSE06-D3(BJ)": 0.97, "ωB97M-V": 0.81, "spread": "0.25 eV (30%)"}, "vibrations": "calculated", "log10_prefactor_per_second_at_250_C": 10.7}, "log10_rate_of_the_fastest_reaction_per_site_per_second": {"r²SCAN+rVV10": [0.0, 1.2, 1.9], "rev-vdW-DF2": [0.7, 1.6, 2.2], "optB88-vdW": [-2.5, -0.1, 1.4], "HSE06-D3(BJ)": [-0.3, 1.5, 2.3], "ωB97M-V": [0.1, 1.2, 1.9], "spread": [3.2, 1.7, 0.9]}, "other_reactions": [{"equation": "Mo(CO)₅* + H₂ → Mo(CO)₄(H₂)* + CO", "doubts": ["Some of these results are doubtful; see the notes after them."], "r²SCAN+rVV10": {"top_eV": 1.08, "reaction_energy_with_the_by_product_in_the_gas_eV": 0.98}, "notes_on_the_results": {"doubts": ["Its saddle is DFT's version of a proposed path's top, and wasn't joined to the reactants and the product, so a higher one may lie on the way."]}}], "notes_on_the_results": {"doubts": ["D3's coefficients for Mo switch near these structures, by a step of about 0.08 eV for each such atom, so HSE06-D3(BJ)'s values are less sure."]}}}, "comparison": {"about": "These are calculated steps on ideal slabs, and no forecast of whether or where a film grows, even where the methods agree. A rule that we built on such steps called 22 of 50 published cases of selective deposition rightly (44%), where always saying “no selectivity” gets 25. What follows comes from the same states as the rates above. The precursor's uptake is how often an empty site gains it for at least a second. Where the bound molecule stays that long, every collision is assumed to count, less any that a calculated saddle before that state turns back. Otherwise it's the collisions times the chance of its likeliest reaction that leaves its central atom there. It has a range where a product can fall back or carry that atom off, or where the whole molecule, if it ignored its neighbours, would fill most sites but leaves within a second, as the further step that uses that state up takes a second or no time. Where r²SCAN+rVV10 has a by-product leave within that second, its calculated exit is the further step, and gives no range.", "log10_of_the_precursor's_uptake_on_hydroxylated Si_over_that_on_SiO₂": {"r²SCAN+rVV10": [-5.3, -4.2, -3.5], "rev-vdW-DF2": [-4.1, -3.3, -2.7], "optB88-vdW": [-6.2, -5.0, -4.2], "HSE06-D3(BJ)": [-6.1, -4.9, -4.1], "ωB97M-V": [-7.2, -5.8, -4.9], "spread": [3.1, 2.5, 2.2]}, "at_250_C": "By r²SCAN+rVV10, on hydroxylated Si the precursor is taken up by reacting (Mo(CO)₆ → Mo(CO)₅* + CO), at about 10^-9 s⁻¹. On SiO₂ the precursor is taken up by reacting (Mo(CO)₆ → Mo(CO)₅* + CO), at about 10^-5 s⁻¹. Its calculated uptake is at least tenfold faster on SiO₂ by all 5 methods. It's under 10^-4 s⁻¹ on both by r²SCAN+rVV10 and rev-vdW-DF2."}, "run_times": {"about": "Measured hours of all the calculations that this pair draws on, most of which other records share. A card is a GPU.", "programs": ["dft", "dft", "PET-MAD-S 1.6.0", "dft-python", "simple-dftd3 1.7"], "r²SCAN+rVV10": {"core_hours": 221.29}, "rev-vdW-DF2": {"core_hours": 6.6}, "optB88-vdW": {"core_hours": 8.97}, "HSE06-D3(BJ)": {"core_hours": 18.67, "card_hours": 0.04}, "ωB97M-V": {"core_hours": 154.56, "card_hours": 0.08}, "searches, and other runs": {"core_hours": 89.22, "card_hours": 0.11}}}